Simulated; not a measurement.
{"formula": "FeP4O12", "space_group": "P2_1", "property": "effective masses", "method": {"name": "r²SCAN+U without spin–orbit coupling or phonons, as the bare bands' conductivity masses, averaged over each edge's carriers at 300 K", "program": "The DFT code and BoltzTraP2 26.3.1"}, "notes": ["A carrier's mass is the harmonic mean over directions.", "The distance to the next band is the least at one k-point, among the states within 0.1 eV of the edge.", "The moments are held in their order, which a real crystal may have lost at 300 K. Another order, even of nearly the same energy, can halve or double a heavy mass.", "Values are capped at 50 mₑ. A heavier mass is only rough, and the interpolation's noise can make it far too light.", "These masses can depend strongly on the U, and with the same U two codes differed by a quarter in one of our tests. Real carriers in such a crystal may hop as small polarons, which are left out.", "The remaining notes are on the crystal's structure and ground state.", "In our tests on oxides, the gap in r²SCAN with a U missed measured ones by 0.5 eV on average, and was about as often too wide as too narrow.", "r²SCAN+U can choose the wrong magnetic order, or give one to a crystal that really has none."], "caution": "Some of these results are doubtful; see the notes after them.", "values": {"electron_mass_mₑ": 22, "electron_masses_by_direction_mₑ": {"along b": 7.9, "at 4° from [101]": "over 50", "at 14° from [10−1]": "over 50"}, "electron_density_of_states_mass_mₑ": 12, "effective_density_of_conduction_states_at_300_K_per_cm3": 1e+21, "distance_to_the_next_conduction_band_of_its_spin_eV": 0.0, "hole_mass_mₑ": 14, "hole_masses_by_direction_mₑ": {"along b": 7.4, "at 24° from [101]": 17, "at 6° from [10−1]": 47}, "hole_density_of_states_mass_mₑ": 8.6, "effective_density_of_valence_states_at_300_K_per_cm3": 6.3e+20, "distance_to_the_next_valence_band_of_its_spin_eV": 0.0}, "structure": {"cell": {"a": 5.271, "b": 13.12, "c": 7.225, "beta": 100.01}, "sites": [["Fe", "2a", 0.0057, -0.0028, 0.01], ["P", "2a", 0.3271, 0.5938, 0.3756], ["P", "2a", 0.3802, 0.9298, 0.3917], ["P", "2a", 0.4784, 0.3639, 0.9641], ["P", "2a", 0.4839, 0.1362, 0.9673], ["O", "2a", 0.1212, 0.5267, 0.2703], ["O", "2a", 0.1263, 0.9586, 0.2757], ["O", "2a", 0.2084, 0.6927, 0.428], ["O", "2a", 0.2216, 0.3739, 1.022], ["O", "2a", 0.2255, 0.1246, 1.0214], ["O", "2a", 0.2947, 0.5754, 0.9319], ["O", "2a", 0.3027, 0.9266, 0.938], ["O", "2a", 0.3959, 0.865, 0.5616], ["O", "2a", 0.4239, 0.7503, 0.0111], ["O", "2a", 0.4771, 0.5382, 0.553], ["O", "2a", 0.4401, 0.3811, 0.7424], ["O", "2a", 0.4526, 0.1164, 0.7443]], "relaxed_in": "r²SCAN+U (U = 2.5 eV on Fe)", "starting_structure": "a calculated one from the Materials Project"}, "ground_state": {"method": "r²SCAN+U", "program": "dft", "energy_above_hull_meV_per_atom": 93, "magnetic_order": "antiferromagnetic"}, "notes_on_the_results": {"notes": ["Electrons: 7.89 mₑ along b, 130 at 4° from [101] and over 1000 at 14° from [10−1], with a harmonic mean of 22.2. Their density-of-states mass, with all bands and valleys, is 12.0 mₑ. At the edge's own wavevector, the next band of its spin lies 0.09 eV higher. Among the states within 0.1 eV of the edge, that vertical distance falls to zero.", "The gap of these bands, 0.69 eV, is well under HSE06's, 1.41, but HSE06 can overstate the gaps of such compounds, so either may be the nearer.", "The magnetic cell is twice as large as the crystal's primitive cell. That folds the bands, so the next band can be the same one, brought from another wavevector.", "The remaining notes are on the crystal's structure and ground state.", "The crystal's relaxation moved far from the starting structure."], "on_the_method": {"known_error": "We have no test on magnets or on bands as narrow as its electrons' and holes', whose masses depend strongly on the functional and the U, and whose real carriers often hop as small polarons."}}, "run_times": {"this_property": ["r²SCAN+U single point with band energies, 8 runs (68 atoms, 40 k-points, spin-polarised): from 96 s (bands at 1 k-point) to 16 min (bands at 160 k-points) on 16 vCPUs, summing to 80 min.", "BoltzTraP2, band interpolation and Boltzmann transport (68 atoms, 22 bands, 227 irreducible k-points): 5 s on 4 vCPUs (Intel Xeon).", "Together these used 21 vCPU-hours."]}}